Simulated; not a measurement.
{"formula": "C2H14B2N2", "space_group": "P2_1/c", "property": "electric field gradients and quadrupole couplings", "method": {"name": "r²SCAN+rVV10", "program": "dft", "known_error": "In our tests on 74 crystals, 83 quadrupole couplings of various elements lay typically 10% from the measured ones, and within 25% four times in five, though small ones can be far off."}, "notes": ["The gradients are for atoms at rest. Vzz is the tensor's principal value of largest size. A coupling is the size of eQVzz/h, for the isotope's tabulated quadrupole moment Q (Stone, IAEA, INDC(NDS)-0833, 2021). A site's number counts its element's sites in the structure's order.", "Our tests had no ²H, and no ¹⁴N in a molecule. Where water or a CH₃, NH₃ or NH₄ group turns, a measured coupling is an average, and can be far smaller.", "The remaining notes are on the crystal's structure and ground state.", "In a crystal of molecules, the gap in r²SCAN+rVV10 was typically 35 to 45% narrower than by G₀W₀ in our tests."], "caution": "Some of these results are doubtful; see the notes after them.", "structure": {"cell": {"a": 8.562, "b": 8.43, "c": 8.78, "beta": 96.07}, "sites": [["C", "4e", 0.1447, 0.1943, 0.3077], ["C", "4e", 0.2778, 0.6171, 0.3859], ["H", "4e", 0.0555, 0.1878, 0.3869], ["H", "4e", 0.0907, 0.1681, 0.1927], ["H", "4e", 0.0938, 0.6073, 0.923], ["H", "4e", 0.1614, 0.6317, 0.7105], ["H", "4e", 0.1704, 0.6015, 0.4411], ["H", "4e", 0.1964, 0.1877, 0.8095], ["H", "4e", 0.2531, 0.594, 0.2635], ["H", "4e", 0.3206, 0.1012, 0.4588], ["H", "4e", 0.3543, 0.0884, 0.281], ["H", "4e", 0.358, 0.7031, 0.0226], ["H", "4e", 0.3669, 0.5339, 0.4345], ["H", "4e", 0.4085, 0.2066, 0.1023], ["H", "4e", 0.453, 0.0618, 0.6362], ["H", "4e", 0.4769, 0.7156, 0.6994], ["B", "4e", 0.2016, 0.6009, 0.8438], ["B", "4e", 0.4978, 0.6961, 0.8377], ["N", "4e", 0.2674, 0.0746, 0.3515], ["N", "4e", 0.3358, 0.7182, 0.9067]], "relaxed_in": "r²SCAN+rVV10", "starting_structure": "a measured one from the Crystallography Open Database"}, "values": {"sites": {"C1": {"Vzz_1e21_V_per_m2": 3.43, "asymmetry": 0.06}, "C2": {"Vzz_1e21_V_per_m2": 3.0, "asymmetry": 0.04}, "H1": {"Vzz_1e21_V_per_m2": 2.76, "asymmetry": 0.06, "isotope": "2H", "quadrupole_coupling_size_MHz": 0.191, "highest_NQR_line_MHz": 0.146}, "H2": {"Vzz_1e21_V_per_m2": 2.81, "asymmetry": 0.06, "isotope": "2H", "quadrupole_coupling_size_MHz": 0.194, "highest_NQR_line_MHz": 0.149}, "H3": {"Vzz_1e21_V_per_m2": 1.8, "asymmetry": 0.07, "isotope": "2H", "quadrupole_coupling_size_MHz": 0.124, "highest_NQR_line_MHz": 0.095}, "H4": {"Vzz_1e21_V_per_m2": 1.82, "asymmetry": 0.07, "isotope": "2H", "quadrupole_coupling_size_MHz": 0.126, "highest_NQR_line_MHz": 0.096}, "H5": {"Vzz_1e21_V_per_m2": 2.76, "asymmetry": 0.07, "isotope": "2H", "quadrupole_coupling_size_MHz": 0.191, "highest_NQR_line_MHz": 0.146}, "H6": {"Vzz_1e21_V_per_m2": 2.8, "asymmetry": 0.07, "isotope": "2H", "quadrupole_coupling_size_MHz": 0.194, "highest_NQR_line_MHz": 0.148}, "H7": {"Vzz_1e21_V_per_m2": 2.78, "asymmetry": 0.08, "isotope": "2H", "quadrupole_coupling_size_MHz": 0.192, "highest_NQR_line_MHz": 0.148}, "H8": {"Vzz_1e21_V_per_m2": 3.03, "asymmetry": 0.04, "isotope": "2H", "quadrupole_coupling_size_MHz": 0.209, "highest_NQR_line_MHz": 0.159}, "H9": {"Vzz_1e21_V_per_m2": 3.14, "asymmetry": 0.04, "isotope": "2H", "quadrupole_coupling_size_MHz": 0.217, "highest_NQR_line_MHz": 0.165}, "H10": {"Vzz_1e21_V_per_m2": 3.3, "asymmetry": 0.05, "isotope": "2H", "quadrupole_coupling_size_MHz": 0.228, "highest_NQR_line_MHz": 0.174}, "H11": {"Vzz_1e21_V_per_m2": 2.75, "asymmetry": 0.07, "isotope": "2H", "quadrupole_coupling_size_MHz": 0.19, "highest_NQR_line_MHz": 0.146}, "H12": {"Vzz_1e21_V_per_m2": 1.73, "asymmetry": 0.04, "isotope": "2H", "quadrupole_coupling_size_MHz": 0.119, "highest_NQR_line_MHz": 0.091}, "H13": {"Vzz_1e21_V_per_m2": 1.78, "asymmetry": 0.06, "isotope": "2H", "quadrupole_coupling_size_MHz": 0.123, "highest_NQR_line_MHz": 0.094}, "H14": {"Vzz_1e21_V_per_m2": 1.87, "asymmetry": 0.07, "isotope": "2H", "quadrupole_coupling_size_MHz": 0.129, "highest_NQR_line_MHz": 0.099}, "B1": {"Vzz_1e21_V_per_m2": -1.52, "asymmetry": 0.79, "Vzz_axis": "at 33° to the line to its nearest atom, an H", "isotope": "11B", "quadrupole_coupling_size_MHz": 1.49, "highest_NQR_line_MHz": 0.818}, "B2": {"Vzz_1e21_V_per_m2": 1.13, "asymmetry": 0.02, "Vzz_axis": "towards a neighbouring N", "isotope": "11B", "quadrupole_coupling_size_MHz": 1.11, "highest_NQR_line_MHz": 0.554}, "N1": {"Vzz_1e21_V_per_m2": -3.52, "asymmetry": 0.7, "isotope": "14N", "quadrupole_coupling_size_MHz": 1.74, "highest_NQR_line_MHz": 1.61}, "N2": {"Vzz_1e21_V_per_m2": 4.04, "asymmetry": 0.91, "isotope": "14N", "quadrupole_coupling_size_MHz": 2.0, "highest_NQR_line_MHz": 1.95}}}, "ground_state": {"method": "r²SCAN+rVV10", "program": "dft", "energy_above_hull_meV_per_atom": 149, "magnetic_order": "none"}, "notes_on_the_results": {"notes": ["By Löwdin's projections, B1's p orbital along the axis of Vzz holds 1.00 electrons, and the two across it 0.65 each on average; B2's p orbital along the axis of Vzz holds 0.64 electrons, and the two across it 0.96 each on average. These counts move charge from anions to cations, so they compare only between sites with like neighbours, and to about 0.03 electron. In our tests such counts followed large changes of a gradient, but not always those of about 10%.", "Where the asymmetry is near 1, Vzz's sign and axis say little.", "The remaining notes are on the crystal's structure and ground state.", "Its volume ends 5% smaller than in the measured structure from which it began. The calculation leaves out thermal and zero-point expansion."]}, "run_times": {"this_property": ["r²SCAN+rVV10 single point with electric field gradients (80 atoms, 72 k-points): 17 s on 16 vCPUs (AMD EPYC).", "r²SCAN+rVV10 single point (80 atoms, 72 k-points): 26 s on 16 vCPUs (AMD EPYC).", "Together these used 11 vCPU-minutes."]}}